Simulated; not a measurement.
{"formula": "Sm3SbO7", "space_group": "Cmcm", "property": "refractive index and optical absorption", "method": {"name": "r²SCAN by independent particles, moved to HSE06's gap, without excitons, local fields, phonons or spin–orbit coupling", "program": "our DFT code"}, "notes": ["If p, d or f levels of Sb form a band edge, spin–orbit coupling mixes them, which can brighten a weak or forbidden transition, though not one that parity forbids, and can shrink the spread between polarisations. The 4f electrons of Sm are held in the core, so every transition from or to them is missing, and the real crystal can absorb light below these onsets.", "Coordinates of k are in the reciprocal axes of the conventional cell.", "The remaining notes are on the crystal's structure and ground state.", "Sm is calculated as trivalent, with its 4f electrons held in the core, so their moment and levels are left out. Its PAW file is pslibrary's, regenerated with an added f projector that was set by agreement with VASP.", "Sm's empty 4f level may really lie below the conduction band, and narrow the gap.", "The gap in r²SCAN is usually too narrow, unless a real 4f level lies inside it.", "The ground state's values with spin–orbit coupling are our DFT code's without it, plus the changes that VASP finds in r²SCAN, since our DFT code can't add it with our PAW files that hold 4f electrons in the core."], "values": {"refractive_index_at_long_wavelengths": 1.95, "electronic_permittivity": 3.81, "refractive_index_at_589_nm": 1.98, "refractive_index_at_589_nm_by_polarisation": {"along a": 1.98, "along b": 1.99, "along c": 1.98}, "birefringence_at_long_wavelengths": 0.007, "birefringence_at_589_nm": 0.007, "abbe_number": 42, "onset_of_direct_absorption_at_1_per_μm_eV": 5.09, "onset_above_band_gap_eV": 0.54, "onset_of_direct_absorption_at_10_per_μm_eV": 5.82, "direct_absorption_at_589_nm_per_μm": 0, "efficiency_of_an_ideal_solar_cell_0.5_μm_thick_by_direct_absorption_percent": 0.0}, "structure": {"cell": {"a": 7.566, "b": 10.726, "c": 7.614}, "sites": [["Sm", "4a", 0, 0, 0], ["Sm", "8g", 0.2338, 0.2667, 0.25], ["Sb", "4b", 0, 0.5, 0], ["O", "4c", 0, 0.1353, 0.25], ["O", "4c", 0, 0.4362, 0.25], ["O", "4c", 0, 0.8703, 0.25], ["O", "16h", 0.1925, 0.3772, 0.5289]], "relaxed_in": "r²SCAN", "starting_structure": "a calculated one from the Materials Project"}, "ground_state": {"method": "r²SCAN", "program": "our DFT code", "energy_above_hull_meV_per_atom": 0, "magnetic_order_without_4f_moments": "none"}, "notes_on_the_results": {"notes": ["Every transition is moved up by 1.00 eV, which makes the least direct gap 4.86 eV, as in HSE06. The band gap in HSE06 is 4.55 eV, and without phonons nothing is absorbed between the two.", "The transition across r²SCAN's least direct gap, at a point near k = (0, 0.11, 0), is weak: its Kane energy 2|p|²/m is 0.18 eV, as a mean over polarisations (0.53 along a, 0.00 along b and 0.00 along c). The first transition at that point whose mean Kane energy is 1 eV or more lies 0.27 eV higher.", "Some polarisation reaches 1 per μm at 4.93 eV, and at 5.39 eV all of them do, a spread of 0.47 eV. By axis, it is first reached at 4.93 eV along a, 5.39 eV along b and 5.10 eV along c.", "Up to 12 eV, the mean ε₂, smoothed, has peaks of 4.7 at 8.1 eV and 6.7 at 10.2 eV.", "The onsets share the error of HSE06's gap. In our tests on crystals other than halides to which it gave 4 to 6 eV, HSE06 missed 14 measured band gaps by 0.4 eV on average, nearly always too narrow, and 28 edges of absorption by as much, either way."], "on_the_method": {"known_error": "We have no test with 4f electrons held in the core, and in our tests on 54 other crystals with direct gaps over 1.2 eV, it missed the refractive index measured below the gap by 3% on average."}}, "run_times": {"this_property": ["Our DFT code, HSE06 single point with band energies (22 atoms, 3×3×3 k-mesh, bands at 7 k-points): 3.3 min on 16 vCPUs (AMD EPYC).", "Our DFT code, r²SCAN single point with independent-particle optics, 2 runs (22 atoms, 60 k-points): 28 s (1 k-point for the optics, 69 empty bands) and 9.2 min (97 empty bands) on 4 vCPUs (AMD EPYC).", "Together these used 91 vCPU-minutes."]}}